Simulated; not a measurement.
{"formula": "Sc3Au4Al7", "space_group": "C2/m", "property": "relaxed structure and formation energy", "method": {"name": "r²SCAN", "program": "our DFT code", "known_error": "On alloys and other crystals with few anions or none in our tests, it missed measured formation enthalpies by 0.05 eV per atom and volumes by 1.5% on average. Its competing phases and elements may have used one too. Put on one zero, their energies agreed within 0.13 meV per atom in nine of ten, but about one magnetic run in fifty ended in another state."}, "notes": ["A learned potential took the relaxation's first steps, and DFT finished it. No distortion of lower symmetry was looked for, except any that an order of spins or orbitals brings, so the crystal may be unstable against one.", "The values with spin–orbit coupling rest on a further run, with no atom moved. All the others leave it out. In our tests on six compounds, our DFT code and VASP differed by 0.01 eV per atom on average in the coupling's effect on the formation energy.", "The hull is built from a list of measured and predicted phases of these elements, in the same method. Most of those were relaxed by a learned potential and then loosely by DFT, which in a few left the potential's cell as it was.", "In our tests the cohesive energies of 22 transition metals missed by 0.4 eV per atom on average, and a compound carries its elements' errors in proportion.", "The states at the Fermi level are averaged over about 0.1 eV.", "A label such as Sc1 counts that element's sites, in the structure's order.", "The formation energy is relative to hcp Sc (ferromagnetic in r²SCAN, unlike the real metal; the moments lower that metal by about 40 meV per Sc atom), fcc Au and fcc Al.", "Our list of phases has no other structure of this formula, so none was compared."], "structure": {"cell": {"a": 15.569, "b": 4.17, "c": 9.54, "beta": 126.67}, "sites": [["Sc", "2a", 0, 0, 0], ["Sc", "4i", 0.3099, 0, 0.3104], ["Au", "4i", 0.1225, 0, 0.8435], ["Au", "4i", 0.3457, 0, 0.7327], ["Al", "2c", 0, 0, 0.5], ["Al", "4i", 0.1556, 0, 0.4282], ["Al", "4i", 0.3224, 0, 0.9694], ["Al", "4i", 0.4944, 0, 0.6955]], "relaxed_in": "r²SCAN", "before_relaxation": {"source": "a calculated one from the Alexandria database", "space_group": "C2/m", "cell": {"a": 15.65, "b": 4.221, "c": 9.577, "beta": 126.87}, "sites": [["Sc", "2a", 0, 0, 0], ["Sc", "4i", 0.309, 0, 0.3092], ["Au", "4i", 0.1234, 0, 0.8451], ["Au", "4i", 0.347, 0, 0.7322], ["Al", "2c", 0, 0, 0.5], ["Al", "4i", 0.1543, 0, 0.4287], ["Al", "4i", 0.3238, 0, 0.9691], ["Al", "4i", 0.4947, 0, 0.6922]]}}, "values": {"formation_energy_eV_per_atom": -0.661, "energy_above_hull_meV_per_atom": 7, "cohesive_energy_eV_per_atom": 4.3, "band_gap_eV": 0.0, "states_at_fermi_level_per_eV_per_atom": 0.32, "unenhanced_sommerfeld_coefficient_mJ_per_K2_per_mol_of_atoms": 0.74, "density_g_per_cm3": 7.43, "volume_Å3_per_atom": 17.74, "magnetic_order": "none", "formation_energy_with_spin_orbit_eV_per_atom": -0.693, "band_gap_with_spin_orbit_eV": 0.0, "states_at_fermi_level_with_spin_orbit_per_eV_per_atom": 0.32, "dimensions_of_bonding": 3, "is_polar": false, "nearest_neighbours_Å": {"Au–Al": 2.49, "Sc–Al": 3.02, "Sc–Au": 3.03}, "neighbours": {"Sc1": "6 Au (2 at 3.04 and 4 at 3.05 Å) and 6 Al (2 at 3.28 and 4 at 3.33 Å)", "Sc2": "10 Al at 3.02 to 3.37 Å and 4 Au (2 at 3.03 and 2 at 3.07 Å)", "Au1": "6 Al at 2.54 to 2.64 Å and 3 Sc (1 at 3.04 and 2 at 3.07 Å)", "Au2": "5 Al at 2.49 to 2.63 Å and 4 Sc (2 at 3.03 and 2 at 3.05 Å)", "Al1": "2 Au at 2.63 Å, 6 Al (4 at 2.83 and 2 at 2.88 Å) and 4 Sc at 3.16 Å [cuboctahedron]", "Al2": "3 Au (2 at 2.58 and 1 at 2.63 Å), 5 Al (2 at 2.81, 1 at 2.88 and 2 at 3.17 Å) and 4 Sc (2 at 3.04, 1 at 3.20 and 1 at 3.28 Å)", "Al3": "4 Au (1 at 2.49, 2 at 2.54 and 1 at 2.58 Å), 1 Al at 2.73 Å and 5 Sc (2 at 3.02, 2 at 3.33 and 1 at 3.37 Å) [2 more Al at 3.37 Å]", "Al4": "3 Au (1 at 2.54 and 2 at 2.64 Å), 5 Al (1 at 2.73, 2 at 2.81 and 2 at 2.83 Å) and 2 Sc at 3.02 and 3.08 Å"}, "shortest_distances_of_other_pairs_Å": {"Au–Au": 3.86, "Sc–Sc": 3.87}, "lowest_mixture_of_other_formulas": [{"formula": "Sc2Au3Al5", "space_group": "Cmc2_1", "share_of_atoms": 0.857, "formation_energy_eV_per_atom": -0.665, "structure_is_from": "Alexandria"}, {"formula": "ScAuAl", "space_group": "P-62c", "share_of_atoms": 0.086, "formation_energy_eV_per_atom": -0.824, "structure_is_from": "the Materials Project"}, {"formula": "ScAl3", "space_group": "Pm-3m", "share_of_atoms": 0.057, "formation_energy_eV_per_atom": -0.481, "structure_is_from": "the Materials Project"}], "energy_above_that_mixture_meV_per_atom": 7}, "notes_on_the_results": {"notes": ["The relaxed crystal is itself among the listed phases, one from Alexandria.", "No lower state came from starting with parallel or opposed spins."]}, "run_times": {"relaxation_and_ground_state": ["The learned potential PET-MAD, first guess at the structure, which DFT may not use (14 atoms): 17 s on 4 vCPUs (AMD EPYC).", "Our DFT code, r²SCAN single point, 4 runs (14 atoms): from 8 s (144 k-points, light settings) to 13 s (135 k-points, light settings) on 4 vCPUs (AMD EPYC), summing to 40 s.", "Our DFT code, r²SCAN single point, 11 runs: from 8 s (14 atoms, 135 k-points, spin-polarised, light settings) to 33 s (28 atoms, 90 k-points, spin-polarised, light settings) on 16 vCPUs (AMD EPYC), summing to 3.0 min.", "Our DFT code, r²SCAN relaxation (14 atoms, 160 k-points, 6 steps): 19 s on 16 vCPUs (AMD EPYC).", "Our DFT code, r²SCAN single point with band energies (14 atoms, 192 k-points, bands at 258 k-points): 19 s on 16 vCPUs (AMD EPYC).", "Our DFT code, r²SCAN single point with density of states (14 atoms, 81 k-points, 648-point k-mesh for the density of states): 12 s on 16 vCPUs (AMD EPYC).", "Our DFT code, r²SCAN+SOC single point with density of states (14 atoms, 81 k-points, 648-point k-mesh for the density of states): 43 s on 16 vCPUs (AMD EPYC).", "Together these used 76 vCPU-minutes."]}}